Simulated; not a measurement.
{"material": "amorphous SiO₂/largely crystalline HfO₂ with an oxide layer of 75% Pm and 25% Pb", "family": "dipole layers between amorphous silica and largely crystalline hafnia", "design": {"dopant": "Pm", "codopant": "Pb", "share": 25}, "added_cations_1e14_per_cm2": {"Pb": 1.81, "Pm": 5.44}, "method": "Learned potentials made this structure. NEP89 quenched the two films, and PET-MAD relaxed them, and then, with every mass set to 25 u, melted the middle of the stack at 5000 K, held it at 3200 K for 4.5 ps, cooled it to 1400 K in 9 ps and then to 100 K, and relaxed it. r²SCAN in our DFT code at 500 eV (PAW, Γ point, dipole correction) then relaxed it for up to 12 steps, towards 0.12 eV/Å. Atoms tagged 0 stayed where the potentials put them, and those tagged 2 moved as one body. The undoped stacks' and crystalline oxides' values were calculated beforehand in our DFT code, with the same PAW files. A threshold shift is the vacuum step of a blank, which is the same stack with a layer of HfO₂, less this stack's. The learned potential is poor for open 4f shells, so it melted La in place of Pm, and only the DFT relaxation tells the two apart. There Pm is trivalent, with its 4f electrons held in the core, so their levels are left out of the gap.", "check_against_measurements": "This method missed its check: for six elements, differences between mean shifts were 0.32 V off, where 0.25 was allowed and predicting no change gives 0.44. That supports a large change's direction, and not its size. The other quantities are unchecked. No measured shift was compared for Pb. No measured shift was compared for Pm.", "limits": "There is no silicon channel, gate metal or fixed charge, and the layer was put at the interface by hand. The potentials have no explicit long-range electrostatics. PET-MAD's energies favour large dipoles more than r²SCAN's do, so it probably exaggerates differences between layers. The slab's free faces can set its gap. The melt's height is fixed by an assumed volume for each oxide, which the added thickness mostly repeats.", "note": "This is one small glass. Its step scatters from glass to glass by 0.6 to 1.2 V, depending on the layer, so only the mean of many is a prediction. A state's shares are as our DFT code divides it among the atoms, and another division would give other shares.", "caution": "Some of these results are doubtful; see the notes after them.", "zero_of_the_shifts": "The blank only adds HfO₂ to HfO₂, which should shift nothing, yet its vacuum step lies 0.26 ± 0.05 V from that of the stack with no layer, for an unknown cause. So the zero of these shifts is unsure by about that much, and those from the blank were mostly more negative than the measured ones.", "threshold_shift_of_all_cells_V": {"mean": -0.621, "standard_error": 0.069, "cells": 128, "mean_from_the_stack_with_no_layer": -0.356}, "r2SCAN": {"vacuum_step_hafnia_less_silica_eV": -0.708, "slab_gap_eV": 3.879, "highest_filled_state_shares": {"Si": 0.02, "O": 0.77, "Hf": 0.02, "Pb": 0.19, "Pm": 0.01}, "lowest_empty_state_shares": {"Si": 0.0, "O": 0.46, "Hf": 0.53, "Pb": 0.0, "Pm": 0.0}, "threshold_shift_V": -1.384, "largest_force_left_eV_per_angstrom": 0.078, "dopants": {"Pb": {"effective_coordination_number": 4.2, "oxygen_bond_angstrom": 2.413, "share_of_its_oxygens_on_Si": 0.67, "share_of_its_oxygens_on_Hf": 0.56}, "Pm": {"effective_coordination_number": 5.26, "oxygen_bond_angstrom": 2.372, "share_of_its_oxygens_on_Si": 0.68, "share_of_its_oxygens_on_Hf": 0.39}}, "Si_O_Si_bridges": 39, "oxygens_on_one_Si": 18, "O_O_bonds": 0}, "structure_from_the_learned_potentials": {"cell_angstrom": [10.5, 10.5, 29.0], "elements": "Si O Si Si Si O O O O Si O O Si O O O O O Si O O Si O O Si Si O Si O Si O O O O Si O O Si O Si O O O Si Si O Si Si Si O Si O O O Si O O O O O O O O Si O O O O O Si O O O Hf Hf Hf Hf Hf Hf O Hf O Hf O O O O O Hf Hf O O O O Hf O O O Hf O O O O O Hf O O O O Hf Hf Hf Hf O O O O O O O O Hf O Hf O O O Hf O O O O Hf O O O O Hf O Hf O O Hf O Pb Pm O Pm Pm O O O O O O Pm O Pm O O Pb O Pm", "tags": "1111011000111011111000110010011000100100011110010011110001100100001101111212212111112121222112222111121212112122121122111121122111221122222212221111111111111111111", "positions_angstrom": [[5.813, 6.9, 15.594], [7.863, 10.356, 11.719], [8.848, 9.055, 11.542], [2.683, 7.922, 9.212], [8.864, 7.868, 6.192], [6.894, 9.534, 14.457], [2.314, 9.394, 12.616], [5.533, 2.681, 6.53], [7.373, 4.471, 5.89], [2.384, 2.802, 8.745], [5.784, 0.328, 10.245], [8.945, 3.727, 10.363], [5.914, 6.19, 10.991], [10.433, 10.126, 8.42], [10.457, 9.45, 11.756], [8.481, 1.118, 9.565], [8.542, 5.962, 9.527], [3.419, 1.57, 9.579], [7.967, 7.426, 9.232], [9.747, 3.645, 5.241], [7.304, 3.575, 8.334], [9.928, 2.061, 5.621], [5.13, 7.071, 12.042], [6.775, 7.902, 16.491], [4.35, 5.27, 8.65], [6.373, 3.944, 7.04], [3.517, 9.389, 9.427], [0.784, 9.171, 7.408], [3.167, 4.187, 8.53], [9.468, 3.116, 14.524], [8.612, 3.755, 13.143], [6.188, 0.344, 5.511], [8.029, 0.079, 7.356], [1.421, 7.861, 8.094], [7.902, 3.734, 11.641], [2.064, 2.247, 7.282], [4.922, 0.519, 7.863], [3.698, 1.534, 14.095], [10.311, 8.581, 6.271], [8.949, 4.845, 6.022], [3.718, 6.763, 8.729], [1.898, 7.721, 10.611], [1.535, 6.779, 20.349], [8.599, 4.466, 8.937], [4.416, 0.283, 9.327], [1.906, 10.106, 6.725], [2.13, 1.106, 6.149], [7.277, 0.944, 10.664], [5.07, 1.144, 6.363], [5.334, 5.141, 7.381], [7.685, 9.113, 15.767], [8.336, 7.914, 12.506], [7.047, 2.363, 11.431], [6.482, 7.279, 9.856], [7.746, 10.481, 5.75], [3.649, 1.097, 5.565], [9.071, 6.394, 5.517], [5.1, 5.082, 10.073], [7.059, 5.142, 11.678], [9.815, 1.931, 7.25], [0.899, 1.515, 5.15], [3.971, 2.954, 14.857], [9.45, 4.824, 7.579], [9.256, 0.728, 8.189], [8.181, 7.773, 7.677], [7.981, 8.925, 5.311], [0.307, 4.013, 14.576], [4.261, 0.325, 15.027], [8.751, 1.072, 5.033], [1.25, 8.332, 11.994], [8.766, 8.592, 9.992], [1.279, 2.749, 9.88], [8.57, 9.482, 19.593], [6.957, 9.07, 23.537], [0.175, 7.546, 16.692], [8.707, 6.486, 22.439], [5.205, 1.234, 22.436], [3.513, 2.812, 19.847], [5.205, 6.484, 22.44], [0.688, 7.156, 12.921], [5.074, 5.582, 18.634], [9.272, 6.177, 16.173], [6.953, 3.058, 19.936], [3.438, 6.851, 18.672], [1.704, 10.365, 23.907], [10.341, 1.43, 18.493], [10.46, 5.078, 21.959], [3.245, 9.521, 18.083], [10.456, 9.073, 23.538], [1.705, 6.484, 22.443], [10.453, 10.327, 21.954], [1.74, 1.478, 20.264], [1.742, 3.975, 20.136], [3.454, 10.322, 21.952], [10.456, 3.821, 23.54], [6.957, 2.348, 22.148], [1.704, 2.671, 23.964], [5.427, 9.384, 19.428], [8.996, 4.803, 17.604], [6.967, 1.888, 18.324], [5.213, 4.106, 19.988], [8.707, 7.922, 23.965], [1.422, 0.856, 16.524], [5.205, 10.363, 23.909], [6.981, 8.522, 20.322], [10.457, 7.603, 22.148], [9.609, 1.549, 14.358], [10.31, 6.515, 18.524], [8.704, 10.364, 23.913], [8.548, 0.625, 18.51], [8.707, 1.235, 22.438], [3.456, 9.071, 23.536], [10.416, 8.07, 19.891], [1.706, 7.924, 23.967], [5.207, 1.671, 20.376], [5.496, 6.942, 20.22], [6.958, 10.321, 21.953], [3.455, 7.597, 22.151], [5.039, 5.835, 16.57], [1.677, 9.274, 20.053], [3.291, 1.684, 18.196], [1.654, 0.247, 18.487], [10.455, 2.355, 22.145], [1.774, 5.52, 18.729], [8.824, 4.002, 19.608], [6.957, 7.597, 22.149], [8.703, 5.113, 23.91], [3.533, 8.478, 19.791], [8.601, 1.617, 20.376], [8.589, 7.157, 20.411], [5.206, 2.671, 23.962], [3.452, 5.07, 21.957], [0.027, 2.916, 19.901], [0.354, 3.948, 18.008], [6.953, 5.071, 21.954], [3.455, 2.348, 22.149], [5.204, 5.112, 23.912], [3.454, 3.819, 23.54], [8.707, 2.672, 23.966], [1.703, 1.236, 22.434], [1.494, 8.272, 15.406], [5.206, 7.922, 23.963], [6.956, 3.819, 23.538], [1.706, 5.114, 23.919], [6.17, 3.873, 15.69], [9.038, 6.257, 13.794], [7.629, 10.277, 16.909], [1.952, 1.197, 11.568], [0.623, 10.302, 14.694], [0.174, 9.104, 18.031], [3.441, 4.305, 18.245], [4.659, 7.759, 14.86], [9.243, 8.687, 15.488], [1.614, 5.987, 16.712], [8.65, 3.551, 15.928], [1.905, 3.116, 16.146], [4.12, 1.191, 12.551], [5.124, 9.249, 13.101], [2.036, 1.607, 13.89], [6.963, 4.759, 18.073], [2.631, 6.529, 14.634], [6.754, 5.927, 14.679], [5.036, 0.255, 17.355]]}, "structure_after_r2SCAN": {"cell_angstrom": [10.5, 10.5, 29.0], "elements": "Si O Si Si Si O O O O Si O O Si O O O O O Si O O Si O O Si Si O Si O Si O O O O Si O O Si O Si O O O Si Si O Si Si Si O Si O O O Si O O O O O O O O Si O O O O O Si O O O Hf Hf Hf Hf Hf Hf O Hf O Hf O O O O O Hf Hf O O O O Hf O O O Hf O O O O O Hf O O O O Hf Hf Hf Hf O O O O O O O O Hf O Hf O O O Hf O O O O Hf O O O O Hf O Hf O O Hf O Pb Pm O Pm Pm O O O O O O Pm O Pm O O Pb O Pm", "tags": "1111011000111011111000110010011000100100011110010011110001100100001101111212212111112121222112222111121212112122121122111121122111221122222212221111111111111111111", "positions_angstrom": [[5.686, 6.802, 15.298], [7.874, 10.372, 11.698], [8.779, 9.03, 11.514], [2.67, 7.903, 9.211], [8.864, 7.868, 6.192], [6.727, 9.435, 14.132], [2.215, 9.286, 12.578], [5.533, 2.681, 6.53], [7.373, 4.471, 5.89], [2.384, 2.802, 8.745], [5.781, 0.258, 10.222], [8.931, 3.706, 10.336], [5.893, 6.189, 10.941], [10.433, 10.126, 8.42], [10.397, 9.398, 11.745], [8.468, 1.124, 9.547], [8.616, 5.974, 9.535], [3.418, 1.558, 9.565], [7.979, 7.412, 9.223], [9.747, 3.645, 5.241], [7.304, 3.575, 8.334], [9.928, 2.061, 5.621], [5.066, 7.107, 11.914], [6.694, 7.768, 16.174], [4.35, 5.27, 8.65], [6.373, 3.944, 7.04], [3.476, 9.392, 9.446], [0.784, 9.171, 7.408], [3.167, 4.187, 8.53], [9.359, 2.946, 14.374], [8.526, 3.692, 13.039], [6.188, 0.344, 5.511], [8.029, 0.079, 7.356], [1.421, 7.861, 8.094], [7.829, 3.695, 11.553], [2.064, 2.247, 7.282], [4.922, 0.519, 7.863], [3.562, 1.419, 13.949], [10.311, 8.581, 6.271], [8.949, 4.845, 6.022], [3.718, 6.763, 8.729], [1.853, 7.664, 10.577], [1.263, 6.595, 20.01], [8.602, 4.473, 8.932], [4.409, 0.268, 9.322], [1.906, 10.106, 6.725], [2.13, 1.106, 6.149], [7.255, 0.912, 10.635], [5.07, 1.144, 6.363], [5.334, 5.141, 7.381], [7.502, 9.046, 15.453], [8.249, 7.825, 12.367], [6.95, 2.352, 11.33], [6.477, 7.211, 9.761], [7.746, 10.481, 5.75], [3.649, 1.097, 5.565], [9.071, 6.394, 5.517], [5.086, 5.045, 10.065], [7.05, 5.141, 11.611], [9.815, 1.931, 7.25], [0.899, 1.515, 5.15], [3.781, 2.856, 14.685], [9.45, 4.824, 7.579], [9.256, 0.728, 8.189], [8.181, 7.773, 7.677], [7.981, 8.925, 5.311], [0.221, 3.794, 14.453], [4.144, 0.238, 14.895], [8.751, 1.072, 5.033], [1.147, 8.23, 11.945], [8.721, 8.634, 9.943], [1.265, 2.691, 9.863], [8.339, 9.326, 19.226], [6.713, 8.881, 23.18], [-0.043, 7.465, 16.358], [8.463, 6.296, 22.081], [4.96, 1.045, 22.078], [3.285, 2.675, 19.515], [4.961, 6.294, 22.082], [0.52, 7.019, 12.78], [4.835, 5.439, 18.291], [9.1, 6.054, 15.797], [6.725, 2.919, 19.601], [3.196, 6.706, 18.357], [1.46, 10.176, 23.549], [10.106, 1.266, 18.173], [10.216, 4.888, 21.601], [3.063, 9.414, 17.784], [10.212, 8.883, 23.18], [1.461, 6.295, 22.085], [10.208, 10.137, 21.596], [1.511, 1.31, 19.924], [1.518, 3.815, 19.811], [3.21, 10.132, 21.594], [10.212, 3.631, 23.182], [6.713, 2.158, 21.79], [1.459, 2.481, 23.606], [5.253, 9.231, 19.053], [8.808, 4.721, 17.31], [6.7, 1.761, 17.99], [4.977, 3.949, 19.634], [8.463, 7.732, 23.608], [1.209, 0.758, 16.241], [4.961, 10.173, 23.551], [6.771, 8.363, 19.975], [10.213, 7.414, 21.79], [9.44, 1.387, 14.126], [10.054, 6.39, 18.169], [8.46, 10.174, 23.555], [8.309, 0.495, 18.175], [8.463, 1.046, 22.08], [3.212, 8.881, 23.179], [10.191, 7.926, 19.561], [1.461, 7.735, 23.609], [4.956, 1.492, 20.019], [5.245, 6.794, 19.88], [6.714, 10.131, 21.595], [3.211, 7.407, 21.793], [4.872, 5.742, 16.254], [1.476, 9.094, 19.741], [3.078, 1.571, 17.857], [1.444, 0.088, 18.167], [10.211, 2.165, 21.787], [1.538, 5.374, 18.394], [8.606, 3.835, 19.274], [6.713, 7.408, 21.791], [8.459, 4.923, 23.552], [3.336, 8.337, 19.452], [8.336, 1.451, 20.029], [8.363, 6.993, 20.07], [4.962, 2.481, 23.604], [3.208, 4.88, 21.599], [-0.189, 2.758, 19.559], [0.153, 3.804, 17.69], [6.709, 4.882, 21.596], [3.211, 2.158, 21.791], [4.96, 4.922, 23.554], [3.21, 3.63, 23.182], [8.463, 2.482, 23.608], [1.459, 1.047, 22.077], [1.343, 8.212, 15.188], [4.962, 7.732, 23.605], [6.712, 3.629, 23.18], [1.461, 4.924, 23.561], [6.03, 3.76, 15.392], [8.855, 6.089, 13.532], [7.327, 10.196, 16.594], [1.924, 1.075, 11.436], [0.487, 10.218, 14.457], [-0.018, 8.978, 17.738], [3.198, 4.168, 17.883], [4.513, 7.705, 14.656], [9.095, 8.701, 15.232], [1.39, 5.873, 16.406], [8.49, 3.382, 15.734], [1.773, 2.961, 15.942], [4.026, 1.053, 12.413], [4.875, 9.192, 12.998], [1.906, 1.462, 13.678], [6.762, 4.66, 17.754], [2.492, 6.428, 14.454], [6.601, 5.82, 14.375], [4.85, 0.193, 17.182]]}, "notes_on_the_results": {"known_limit": "Where our DFT code holds a lanthanide's 4f shell in the core, it uses pslibrary's PAW files with an added f projector. That projector was set by agreement with VASP, so a repeat in VASP isn't wholly independent. "}, "run_times": ["melt and quench of 2 cells with the learned potential PET-MAD, 64 runs (163 atoms): 2,333 to 4,987 s each on 4 vCPUs (AMD EPYC, Intel Xeon).", "r²SCAN relaxation in our DFT code, 128 runs (163 atoms): 156 to 1,598 s each on 16 vCPUs (AMD EPYC, Intel Xeon).", "HSE06 single point in our DFT code, 4 runs (163 atoms): 1,265 to 1,348 s each on 16 vCPUs (AMD EPYC, Intel Xeon)."]}